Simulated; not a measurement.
{"formula": "(H3O)F", "space_group": "Pnma", "property": "spin–orbit splittings at the band edges", "method": {"name": "r²SCAN with spin–orbit coupling", "program": "dft", "known_error": "In our tests on 11 semiconductors with no atom heavier than tellurium, r²SCAN's split-off energies were typically 5% under the measured ones (in Carrier and Wei, arXiv:cond-mat/0403409), while its gaps are usually too narrow, and its spin splittings have had only one test against measurement (Sakano et al., arXiv:1205.3005)."}, "notes": ["The bands, and so the gap, were made self-consistent with spin–orbit coupling, with no atom moved.", "The crystal has an inversion, which with time reversal keeps every level twofold, so no band's spins are split.", "Coordinates of k are in the reciprocal axes of the conventional cell.", "The remaining notes are on the crystal's structure and ground state.", "In a crystal of molecules, the gap in r²SCAN+rVV10 was typically 35 to 45% narrower than by G₀W₀ in our tests."], "caution": "The crystal's structure or ground state is in some doubt; see the notes after the results.", "values": {"r²SCAN_gap_without_the_coupling_eV": 7.72, "r²SCAN_gap_with_the_coupling_eV": 7.72, "valence_top_at": "near k = (0.21, 0, 0)", "conduction_bottom_at": "Γ", "valence_spin_splitting_meV": 0, "valence_spin_splitting_coefficient_α_eV_Å": 0, "conduction_spin_splitting_meV": 0, "conduction_spin_splitting_coefficient_α_eV_Å": 0}, "structure": {"cell": {"a": 5.82, "b": 4.163, "c": 5.984}, "sites": [["O", "4c", 0.0694, 0.25, 0.167], ["H", "4c", 0.1918, 0.25, 0.0432], ["H", "8d", 0.0936, 0.0479, 0.2622], ["F", "4c", 0.3669, 0.25, 0.8768]], "relaxed_in": "r²SCAN+rVV10", "starting_structure": "a measured one, of the deuterated compound, from the Crystallography Open Database"}, "ground_state": {"method": "r²SCAN+rVV10", "program": "dft", "energy_above_hull_meV_per_atom": 0, "magnetic_order": "none"}, "notes_on_the_results": {"notes": ["Without the coupling, neither edge is a threefold level that lies clear of the other bands, so no split-off energy is given.", "The remaining notes are on the crystal's structure and ground state.", "Its volume ends 10% smaller and its cell's a ends 6% shorter than in the measured structure from which it began. The calculation leaves out thermal and zero-point expansion."]}, "run_times": {"this_property": ["r²SCAN single point, 2 runs (20 atoms): 6 s (72 k-points) and 11 s (280 k-points) on 4 vCPUs (AMD EPYC).", "r²SCAN single point with band energies (20 atoms, 72 k-points, bands at 103 k-points): 5 s on 16 vCPUs (AMD EPYC).", "r²SCAN single point with band energies (20 atoms, 72 k-points, bands at 11 k-points): 7 s on 4 vCPUs (AMD EPYC).", "r²SCAN+SOC single point with band energies (20 atoms, 72 k-points, with a search for the band edges over many further k-points): 5 s on 16 vCPUs (AMD EPYC).", "Together these used 4.3 vCPU-minutes."]}}